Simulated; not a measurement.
{"reaction": "RuCl2 → RuCl + Cl", "what": "Loss of Cl from ruthenium dichloride as a radical, in the gas", "about": "Each species is calculated as one uncharged molecule in vacuum, in its lowest form found, whatever its form in a real solid, liquid or vapour. Molecules are chosen to fill series, and some have never been made.", "series": ["Loss of Cl from MCl2 as a radical, in the gas", "Loss of X from RuX2 as a radical, in the gas", "Loss of Cl from RuClₙ as a radical, in the gas"], "method": {"program": "The DFT code, in Gaussian basis sets, with all electrons and scalar relativity (X2C).", "structures": "Shapes, conformers and spins were searched with the learned potential OrbMol-v2. The lowest few of each spin were then relaxed in PBE0-D3(BJ), which also gave the harmonic vibrations. That used x2c-TZVPPall on C and H, and the energies' basis on other atoms.", "energies": "Single points on those structures, each with a search for lower electronic states, in x2c-TZVPPall (quadruple zeta from K on) with added diffuse functions, and with no counterpoise correction. Open shells are unrestricted, and so is a singlet where that lowers it. Each species has the spin that is lowest in ωB97M-V, which is the main method. ωB97M(2) is a double hybrid. Its second-order term can fail badly for a partly filled d shell, above all in the first row.", "CCSD(T)": "On restricted Hartree–Fock orbitals, in x2c-TZVPPall, plus MP2's change on going to x2c-QZVPPall with added diffuse functions. Hf to Hg instead have cc-pwCVTZ-PP and cc-pwCVQZ-PP, with core potentials. The valence is correlated, with any shells just under it, and the rest is frozen. It isn't extrapolated to a complete basis. Where CCSD(T)'s reference wasn't Hartree–Fock's lowest determinant, both runs of MP2 kept that reference, by maximum overlap. ", "thermal_terms": "An ideal gas at 1 bar, of rigid rotors with PBE0-D3(BJ)'s unscaled harmonic vibrations. The entropy of modes under about 100 cm⁻¹ is damped by Grimme's formula. Only one conformer counts, so entropies and free energies of floppy molecules are rough. All the methods share these terms, and the spin–orbit shift.", "charges_and_bond_orders": "Intrinsic charges and spin populations come from the DFT code's own form of intrinsic atomic orbitals, and bond orders are Wiberg–Mayer indices in similar orbitals.", "spin_orbit_coupling": "Its shift is that of self-consistent two-component PBE0, in a triple-zeta basis with spin–orbit core potentials on heavy atoms. A light degenerate radical has its first-order lowering instead, and a free F, Cl or Br atom has its hydride's shift plus that lowering (an atom's from the DFT code's built-in PBE atom)."}, "check_against_measurements": "This reaction counts as unchecked, as the check had too few cases like it. On 30 measured transition metals' bond enthalpies (nearly all to F, Cl or methyl, and none of them to Zr or Hf), ωB97M-V is off by a mean of 18 kJ/mol (4.8%), and passes the marks that were set beforehand.", "check_of_the_search": "Of 139 random reactions that were searched again, with 2.5 times the effort and other random starts, 0 of 263 species and 2 of 32 saddles came out over 4 kJ/mol lower. The largest fall in a barrier was 41 kJ/mol (13%). The reaction enthalpies moved by a mean of 0.1 kJ/mol (0.04%). That leaves out 1 whose repeat hadn't ended.", "doubts": ["RuCl has a degenerate ground state, whose spin–orbit lowering (about 17 kJ/mol to first order) is treated only roughly, and may be missed in part or wholly. Every method shares that error.", "Some of these results are doubtful; see the notes after them."], "products_less_reactants": {"enthalpy_at_298_K_kJ_per_mol": {"ωB97M-V": 384.9, "PBE0-D3(BJ)": 402.9, "r²SCAN-D4": 423.4, "ωB97M(2)": 397.9, "CCSD(T)": 400.3}, "agreement": "The 5 values agree on its sign. They span 38 kJ/mol, or 10% of ωB97M-V's.", "its_parts_kJ_per_mol": {"ωB97M-V electronic energy": 391.9, "spin–orbit shift": -4.5, "PBE0-D3(BJ) zero-point energy": -3.3, "heating to 298 K": 0.8}, "PBE0-D3(BJ)_entropy_at_298_K_J_per_mol_K": 125, "ωB97M-V_Gibbs_energy_at_1_bar_kJ_per_mol": {"298 K": 348, "500 K": 321, "700 K": 294}, "D3(BJ)_dispersion's_part_of_PBE0's_value_kJ_per_mol": 3.9}, "the_broken_bond_in_PBE0-D3(BJ)": {"ligand": "Cl", "distances_Å": {"Ru–Cl": 2.234}, "bond_order": 0.81, "relaxed_force_constant_N_per_m": 242, "ligand's_intrinsic_charge_e": -0.47, "ligand's_Bader_charge_e": -0.53, "electronic_energy_to_part_the_unrelaxed_fragments_kJ_per_mol": 411, "their_relaxation_afterwards_kJ_per_mol": {"the rest": 0, "the ligand": 0}}, "ceilings_on_the_rate": {"method": "A rough ceiling, as no path was searched: the equilibrium constant, times the rate at which the two products would rejoin if every collision of hard spheres 5 Å across did so, and at most kT/h. A barrier to rejoining, a change of spin or the need to line up makes the real rate lower, perhaps by powers of ten. It's the forward rate alone, in the high-pressure limit, so a small molecule at a reactor's pressure can be far slower, and a surface far faster. The rates aren't checked against measurements, and an error of 10 kJ/mol changes one 8-fold at 300 °C. The methods share their entropies, whose error can be tenfold too, and isn't in the spread.", "200 °C": {"log10_of_the_rate_per_s": {"ωB97M-V": -26.0, "PBE0-D3(BJ)": -27.9, "r²SCAN-D4": -30.2, "ωB97M(2)": -27.4, "CCSD(T)": -27.6}, "spread_across_methods_in_powers_of_ten": 4.2, "in_ωB97M-V": {"set_by": "the products' parting", "ΔH_kJ_per_mol": 384, "log10_of_the_prefactor_of_exp(−ΔH/RT)_per_s": 16.5}}, "300 °C": {"log10_of_the_rate_per_s": {"ωB97M-V": -18.5, "PBE0-D3(BJ)": -20.2, "r²SCAN-D4": -22.0, "ωB97M(2)": -19.7, "CCSD(T)": -19.9}, "spread_across_methods_in_powers_of_ten": 3.5, "in_ωB97M-V": {"set_by": "the products' parting", "ΔH_kJ_per_mol": 384, "log10_of_the_prefactor_of_exp(−ΔH/RT)_per_s": 16.5}}, "400 °C": {"log10_of_the_rate_per_s": {"ωB97M-V": -13.3, "PBE0-D3(BJ)": -14.7, "r²SCAN-D4": -16.3, "ωB97M(2)": -14.3, "CCSD(T)": -14.5}, "spread_across_methods_in_powers_of_ten": 3.0, "in_ωB97M-V": {"set_by": "the products' parting", "ΔH_kJ_per_mol": 384, "log10_of_the_prefactor_of_exp(−ΔH/RT)_per_s": 16.5}}}, "species": [{"species": "RuCl2", "name": "ruthenium dichloride", "formula": "Cl2Ru", "spin": "quintet", "⟨S²⟩_in_ωB97M-V": 6.009, "spins_tried": ["singlet", "triplet", "quintet"], "electronic_energies_of_other_low_spins_over_this_one_kJ_per_mol": {"broken-symmetry triplet (a mixture of spins, with ⟨S²⟩ = 2.90 in ωB97M-V)": {"ωB97M-V": 76.1, "PBE0-D3(BJ)": 76.2, "r²SCAN-D4": 71.0, "ωB97M(2)": 81.5}}, "starts_relaxed": {"by the learned potential": 22, "by DFT, until clearly higher": 10}, "in_PBE0-D3(BJ)": {"bonds_to_the_centre": [{"ligand": "Cl", "count": 2, "distances_Å": {"Ru–Cl": 2.234}, "bond_order": 0.81, "relaxed_force_constant_N_per_m": 242, "ligand's_intrinsic_charge_e": -0.47}], "angles_degrees": {"Cl–Ru–Cl": [180]}, "centre's_charge_e": {"intrinsic": 0.93, "Bader": 1.05}, "centre's_intrinsic_spin_population": 3.55, "dipole_moment_D": 0.0, "highest_filled_level_eV": -7.98, "orbital_gap_eV": 3.83, "zero_point_energy_kJ_per_mol": 5.5, "entropy_at_298_K_J_per_mol_K": 291, "strongest_harmonic_infrared_bands_[cm⁻¹,km/mol]": [[426, 159]], "atoms_Å": "Ru 0.000 0.000 0.000; Cl 2.054 -0.324 0.815; Cl -2.054 0.325 -0.815"}}, {"species": "RuCl", "name": "ruthenium monochloride", "formula": "ClRu", "spin": "quartet", "⟨S²⟩_in_ωB97M-V": 3.757, "spins_tried": ["doublet", "quartet", "sextet"], "electronic_energies_of_other_low_spins_over_this_one_kJ_per_mol": {"broken-symmetry doublet (a mixture of spins, with ⟨S²⟩ = 1.74 in ωB97M-V)": {"ωB97M-V": 61.5, "PBE0-D3(BJ)": 63.8, "r²SCAN-D4": 59.2, "ωB97M(2)": 64.7}}, "starts_relaxed": {"by the learned potential": 30, "by DFT, until clearly higher": 3}, "in_PBE0-D3(BJ)": {"bonds_to_the_centre": [{"ligand": "Cl", "count": 1, "distances_Å": {"Ru–Cl": 2.254}, "bond_order": 0.85, "relaxed_force_constant_N_per_m": 197, "ligand's_intrinsic_charge_e": -0.51}], "centre's_charge_e": {"intrinsic": 0.51, "Bader": 0.56}, "centre's_intrinsic_spin_population": 2.94, "dipole_moment_D": 4.83, "highest_filled_level_eV": -6.01, "orbital_gap_eV": 3.17, "zero_point_energy_kJ_per_mol": 2.1, "entropy_at_298_K_J_per_mol_K": 251, "strongest_harmonic_infrared_bands_[cm⁻¹,km/mol]": [[357, 39]], "atoms_Å": "Ru 0.000 0.000 0.000; Cl 0.236 1.009 2.002"}}, {"species": "Cl", "name": "chlorine atom", "formula": "Cl", "smiles": "[Cl]", "spin": "doublet", "⟨S²⟩_in_ωB97M-V": 0.752}], "notes_on_the_results": {"doubts": ["RuCl2 has a degenerate ground state, whose spin–orbit lowering (about 12 kJ/mol to first order) is treated only roughly, and may be missed in part or wholly. Every method shares that error.", "The DFT code warned of RuCl in CCSD(T) (reference not lowest), so that method's value is less sure."]}, "run_times": ["search over shapes, conformers and spins, with the learned potential OrbMol-v2, 2 runs (2 to 3 atoms): 13 to 20 s each on 4 vCPUs (AMD EPYC).", "PBE0-D3(BJ) relaxations and vibrations, in the DFT code, 3 runs (1 to 3 atoms): 5 to 1,489 s each on 4 vCPUs (AMD EPYC, Intel Xeon).", "single points in four functionals, with PBE0's charges and bond orders, in the DFT code, 5 runs (1 to 3 atoms): 7 to 196 s each on 4 vCPUs (AMD EPYC, Intel Xeon).", "PBE0 single points without and with spin–orbit coupling, in the DFT code, 3 runs (2 to 3 atoms): 3 to 30 s each on 4 vCPUs (AMD EPYC).", "CCSD(T) in a triple-zeta basis, and MP2 in a quadruple-zeta one, in the DFT code (3 atoms): 43 s on 8 vCPUs (AMD EPYC).", "CCSD(T) in a triple-zeta basis, and MP2 in a quadruple-zeta one, in the DFT code, 3 runs (1 to 2 atoms): 4 to 106 s each on 4 vCPUs (AMD EPYC).", "PBE0-D3(BJ) single points of the two unrelaxed fragments, in the DFT code (2 atoms): 9 s on 4 vCPUs (AMD EPYC)."]}